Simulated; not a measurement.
{"formula": "PuPO4", "space_group": "P2_1/c", "property": "a calculation that gave no result", "of": {"calculation": "the phonons' Boltzmann equation", "settings": {"functional": "r2SCAN", "temperature": 300, "grain": 100}}, "method": {"name": "the phonons' Boltzmann equation, for the crystal as relaxed in r²SCAN", "program": "dft"}, "notes": ["The remaining notes are on the crystal's structure and ground state.", "A partly filled 5f shell has several states in r²SCAN, and a calculation can end in one that is up to 0.1 eV per atom above the lowest, with another gap and another ranking of the magnetic orders.", "r²SCAN puts the filled 5f levels of plutonium too high and the empty ones too low, so the real gap may be much wider than r²SCAN's, as it was by 1.5 to 2 eV in our tests of three dioxides.", "With spin–orbit coupling a gap in r²SCAN is usually too narrow, so it needn't be nearer the real one than the gap without.", "r²SCAN can choose the wrong magnetic order, or give one to a crystal that really has none."], "caution": "The crystal's structure or ground state is in some doubt; see the notes after the results.", "structure": {"cell": {"a": 6.428, "b": 7.023, "c": 8.133, "beta": 126.36}, "sites": [["Pu", "4e", 0.1838, 0.1658, 0.2864], ["P", "4e", 0.3051, 0.6655, 0.1909], ["O", "4e", 0.1117, 0.6669, 0.6117], ["O", "4e", 0.1925, 0.509, 0.2495], ["O", "4e", 0.3306, 0.6062, 0.0212], ["O", "4e", 0.4174, 0.2189, 0.1315]], "relaxed_in": "r²SCAN", "starting_structure": "a calculated one from the Materials Project"}, "ground_state": {"method": "r²SCAN", "program": "dft", "energy_above_hull_meV_per_atom": 0, "magnetic_order": "ferromagnetic", "kind_of_order_is_decided_in_this_method": false}, "notes_on_the_results": {"notes": ["The conductivity isn't settled, since in 1 of the first 2 pairs of displaced supercells the electrons settled with other magnetic moments than the crystal's at rest.", "The remaining notes are on the crystal's structure and ground state.", "The ground state's moments on plutonium are the spins alone, without the orbital moments that spin–orbit coupling brings. The real moments on plutonium, and their order, may be quite different, or they may vanish.", "The magnetic order is undecided, since the lowest states are too close to rank with confidence."]}, "run_times": {"this_calculation": ["Drawing of randomly displaced supercells: 3 s on 4 vCPUs (AMD EPYC).", "r²SCAN single point, 3 runs (spin-polarised): from 9.2 min (72 atoms, 12 k-points) to 24 min (120 atoms, 2×2×2 k-mesh) on 16 vCPUs (AMD EPYC), summing to 55 min.", "r²SCAN single point (120 atoms, 2×2×2 k-mesh, spin-polarised): 4.4 h on 32 vCPUs (Intel Xeon).", "r²SCAN single point, with its SCF unconverged (120 atoms, 2×2×2 k-mesh, spin-polarised): 27 min on 16 vCPUs (AMD EPYC).", "Together these used 163 vCPU-hours."]}}